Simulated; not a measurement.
{"reaction": "AsCl → As + Cl", "what": "Loss of Cl from arsenic monochloride as a radical, in the gas", "about": "Each species is calculated as one uncharged molecule in vacuum, in its lowest form found, whatever its form in a real solid, liquid or vapour. Molecules are chosen to fill series, and some have never been made.", "series": ["Loss of Cl from MCl as a radical, in the gas", "Loss of X from AsX as a radical, in the gas", "Loss of Cl from AsClₙ as a radical, in the gas"], "method": {"program": "The DFT code, in Gaussian basis sets, with all electrons and scalar relativity (X2C).", "structures": "Shapes, conformers and spins were searched with the learned potential OrbMol-v2. The lowest few of each spin were then relaxed in PBE0-D3(BJ), which also gave the harmonic vibrations. That used x2c-TZVPPall on C and H, and the energies' basis on other atoms.", "energies": "Single points on those structures, each with a search for lower electronic states, in x2c-TZVPPall (quadruple zeta from K on) with added diffuse functions, and with no counterpoise correction. Open shells are unrestricted, and so is a singlet where that lowers it. Each species has the spin that is lowest in ωB97M-V, which is the main method. ωB97M(2) is a double hybrid.", "CCSD(T)": "On restricted Hartree–Fock orbitals, in x2c-TZVPPall, plus MP2's change on going to x2c-QZVPPall with added diffuse functions. Hf to Hg instead have cc-pwCVTZ-PP and cc-pwCVQZ-PP, with core potentials. The valence is correlated, with any shells just under it, and the rest is frozen. It isn't extrapolated to a complete basis.", "thermal_terms": "An ideal gas at 1 bar, of rigid rotors with PBE0-D3(BJ)'s unscaled harmonic vibrations. The entropy of modes under about 100 cm⁻¹ is damped by Grimme's formula. Only one conformer counts, so entropies and free energies of floppy molecules are rough. All the methods share these terms, and the spin–orbit shift.", "charges_and_bond_orders": "Intrinsic charges and spin populations come from the DFT code's own form of intrinsic atomic orbitals, and bond orders are Wiberg–Mayer indices in similar orbitals.", "spin_orbit_coupling": "Only degenerate radicals' first-order lowering is counted, from their PBE0 orbitals, or for a free atom from the DFT code's built-in PBE atom."}, "check_against_measurements": "On 36 measured main-group bond enthalpies (nearly all to H, halogens or alkyls, and none of them to Ga or In), ωB97M-V is off by a mean of 10 kJ/mol (3.1%), and passes the marks that were set beforehand. Its changes between like molecules are 18% off, and 40 of the 40 clear ones have the right sign. The other methods' mean errors are PBE0-D3(BJ) 4.7% on 39, r²SCAN-D4 5.4% on 39, ωB97M(2) 3.3%, CCSD(T) 3.3% on 38. Cases that the two ωB97M functionals were probably fitted to don't count for those.", "check_of_the_search": "Of 139 random reactions that were searched again, with 2.5 times the effort and other random starts, 0 of 263 species and 2 of 32 saddles came out over 4 kJ/mol lower. The largest fall in a barrier was 41 kJ/mol (13%). The reaction enthalpies moved by a mean of 0.1 kJ/mol (0.04%). That leaves out 1 whose repeat hadn't ended.", "products_less_reactants": {"enthalpy_at_298_K_kJ_per_mol": {"ωB97M-V": 309.5, "PBE0-D3(BJ)": 315.2, "r²SCAN-D4": 320.6, "ωB97M(2)": 302.1, "CCSD(T)": 287.4}, "agreement": "The 5 values agree on its sign. They span 33 kJ/mol, or 11% of ωB97M-V's.", "its_parts_kJ_per_mol": {"ωB97M-V electronic energy": 312.5, "spin–orbit shift": -2.7, "PBE0-D3(BJ) zero-point energy": -2.6, "heating to 298 K": 2.3}, "PBE0-D3(BJ)_entropy_at_298_K_J_per_mol_K": 91, "ωB97M-V_Gibbs_energy_at_1_bar_kJ_per_mol": {"298 K": 282, "500 K": 264, "700 K": 244}, "D3(BJ)_dispersion's_part_of_PBE0's_value_kJ_per_mol": 3.1}, "the_broken_bond_in_PBE0-D3(BJ)": {"ligand": "Cl", "distances_Å": {"As–Cl": 2.145}, "bond_order": 1.14, "relaxed_force_constant_N_per_m": 260, "ligand's_intrinsic_charge_e": -0.23, "ligand's_Bader_charge_e": -0.47, "electronic_energy_to_part_the_unrelaxed_fragments_kJ_per_mol": 318, "their_relaxation_afterwards_kJ_per_mol": {"the rest": 0, "the ligand": 0}}, "ceilings_on_the_rate": {"method": "A rough ceiling, as no path was searched: the equilibrium constant, times the rate at which the two products would rejoin if every collision of hard spheres 5 Å across did so, and at most kT/h. A barrier to rejoining, a change of spin or the need to line up makes the real rate lower, perhaps by powers of ten. It's the forward rate alone, in the high-pressure limit, so a small molecule at a reactor's pressure can be far slower, and a surface far faster. The rates aren't checked against measurements, and an error of 10 kJ/mol changes one 8-fold at 300 °C. The methods share their entropies, whose error can be tenfold too, and isn't in the spread.", "200 °C": {"log10_of_the_rate_per_s": {"ωB97M-V": -19.5, "PBE0-D3(BJ)": -20.1, "r²SCAN-D4": -20.7, "ωB97M(2)": -18.7, "CCSD(T)": -17.0}, "spread_across_methods_in_powers_of_ten": 3.7, "in_ωB97M-V": {"set_by": "the products' parting", "ΔH_kJ_per_mol": 311, "log10_of_the_prefactor_of_exp(−ΔH/RT)_per_s": 14.8}}, "300 °C": {"log10_of_the_rate_per_s": {"ωB97M-V": -13.5, "PBE0-D3(BJ)": -14.1, "r²SCAN-D4": -14.5, "ωB97M(2)": -12.9, "CCSD(T)": -11.5}, "spread_across_methods_in_powers_of_ten": 3.0, "in_ωB97M-V": {"set_by": "the products' parting", "ΔH_kJ_per_mol": 311, "log10_of_the_prefactor_of_exp(−ΔH/RT)_per_s": 14.8}}, "400 °C": {"log10_of_the_rate_per_s": {"ωB97M-V": -9.4, "PBE0-D3(BJ)": -9.8, "r²SCAN-D4": -10.2, "ωB97M(2)": -8.8, "CCSD(T)": -7.6}, "spread_across_methods_in_powers_of_ten": 2.6, "in_ωB97M-V": {"set_by": "the products' parting", "ΔH_kJ_per_mol": 312, "log10_of_the_prefactor_of_exp(−ΔH/RT)_per_s": 14.9}}}, "species": [{"species": "AsCl", "name": "arsenic monochloride", "formula": "AsCl", "spin": "triplet", "⟨S²⟩_in_ωB97M-V": 2.005, "spins_tried": ["singlet", "triplet"], "starts_relaxed": {"by the learned potential": 18, "by DFT, until clearly higher": 2}, "in_PBE0-D3(BJ)": {"bonds_to_the_centre": [{"ligand": "Cl", "count": 1, "distances_Å": {"As–Cl": 2.145}, "bond_order": 1.14, "relaxed_force_constant_N_per_m": 260, "ligand's_intrinsic_charge_e": -0.23}], "centre's_charge_e": {"intrinsic": 0.23, "Bader": 0.47}, "centre's_intrinsic_spin_population": 1.87, "dipole_moment_D": 1.28, "highest_filled_level_eV": -6.75, "orbital_gap_eV": 3.81, "zero_point_energy_kJ_per_mol": 2.6, "entropy_at_298_K_J_per_mol_K": 248, "strongest_harmonic_infrared_bands_[cm⁻¹,km/mol]": [[428, 48]], "atoms_Å": "As 0.000 0.000 0.000; Cl 1.340 -0.510 -1.596"}}, {"species": "As", "name": "arsenic atom", "formula": "As", "spin": "quartet", "⟨S²⟩_in_ωB97M-V": 3.751, "spins_tried": ["doublet", "quartet"], "electronic_energies_of_other_low_spins_over_this_one_kJ_per_mol": {"broken-symmetry doublet (a mixture of spins, with ⟨S²⟩ = 1.76 in ωB97M-V)": {"ωB97M-V": 64.2, "PBE0-D3(BJ)": 66.3, "r²SCAN-D4": 58.6, "ωB97M(2)": 74.6}}, "in_PBE0-D3(BJ)": {"centre's_intrinsic_spin_population": 3.0, "dipole_moment_D": 0.0, "highest_filled_level_eV": -7.09, "orbital_gap_eV": 4.52, "zero_point_energy_kJ_per_mol": 0.0, "entropy_at_298_K_J_per_mol_K": 174, "atoms_Å": "As 0.000 0.000 0.000"}}, {"species": "Cl", "name": "chlorine atom", "formula": "Cl", "smiles": "[Cl]", "spin": "doublet", "⟨S²⟩_in_ωB97M-V": 0.752}], "run_times": ["search over shapes, conformers and spins, with the learned potential OrbMol-v2 (2 atoms): 8 s on 4 vCPUs (AMD EPYC).", "PBE0-D3(BJ) relaxations and vibrations, in the DFT code, 3 runs (1 to 2 atoms): 5 to 21 s each on 4 vCPUs (AMD EPYC, Intel Xeon).", "single points in four functionals, with PBE0's charges and bond orders, in the DFT code, 4 runs (1 to 2 atoms): 7 to 23 s each on 4 vCPUs (AMD EPYC, Intel Xeon).", "CCSD(T) in a triple-zeta basis, and MP2 in a quadruple-zeta one, in the DFT code, 3 runs (1 to 2 atoms): 4 to 9 s each on 4 vCPUs (AMD EPYC).", "PBE0-D3(BJ) single points of the two unrelaxed fragments, in the DFT code (1 atoms): 3 s on 4 vCPUs (AMD EPYC)."]}